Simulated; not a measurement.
{"formula": "NbNiRhGa", "space_group": "I-4m2", "property": "orbital make-up of the electronic states", "method": {"name": "r²SCAN, with Löwdin's projections of the states", "program": "our DFT code", "known_error": "In our tests on 61 crystals, our DFT code and VASP agreed within 0.05 eV on a centre and 1 point on a share nine times in ten, but another choice of orbitals often changes a share by 10 to 60% of itself, and typically moves a centre by 0.1 eV, or by 0.3 for an early metal's d and 0.7 for a metal's p."}, "notes": ["Our DFT code projects the states on free atoms' orbitals, made orthogonal by Löwdin's method, and our own script averages over energy, so counts and shares are approximate.", "A shell's centre is the mean energy of the middle 80% of its filled states, over all its element's atoms, and its marks are the means around their 10% and 90% points. Its count includes its share of the bonds, so a formally empty shell has one too.", "Energies are from the Fermi level, and states are counted down to −12 eV, or −17 for Nb 4d, Ga 4s and Ga 4p. A shell may have gaps between its marks, so its centre is a mean and needn't be a level. Weight in a distant band can pull a mark far out, and the centre too.", "Densities of states are of both spins, and are converged to about 5%, except beside narrow peaks and in dips. Those at the Fermi level are averaged over about 0.1 eV, so beside a steep edge they take in its tail.", "The rest of the states lies in shells that aren't named, such as most elements' outer s, or in no orbital, as between the atoms. Most metals' empty p shells aren't projected on, so their neighbours' counts and shares take in part of that weight.", "The remaining notes are on the crystal's structure and ground state.", "r²SCAN can give a metal moments that are too large, or that the real one lacks, and can choose the wrong order."], "values": {"filled_shells": {"Nb 4d": {"electrons_per_atom": 4.2, "centre_eV": -3.13, "lower_mark_eV": -6.0, "upper_mark_eV": -0.6}, "Ni 3d": {"electrons_per_atom": 8.8, "centre_eV": -2.41, "lower_mark_eV": -4.0, "upper_mark_eV": -1.2}, "Rh 4d": {"electrons_per_atom": 8.2, "centre_eV": -3.36, "lower_mark_eV": -5.1, "upper_mark_eV": -1.5}, "Ga 4s": {"electrons_per_atom": 1.1, "centre_eV": -7.74, "lower_mark_eV": -9.1, "upper_mark_eV": -3.1}, "Ga 4p": {"electrons_per_atom": 2.5, "centre_eV": -3.73, "lower_mark_eV": -6.0, "upper_mark_eV": -0.9}}, "states_at_the_fermi_level_per_eV_per_atom": 0.16, "mean_states_per_eV_per_atom_in_ranges_from_the_fermi_level": {"−1.5 to 0 eV": 0.57, "−0.3 to 0 eV": 0.32, "0 to 0.3 eV": 0.12, "0 to 1.5 eV": 0.72}, "shares_at_the_fermi_level_percent": {"Ni 3d": 29, "Nb 4d": 25, "Rh 4d": 22, "Ga 4p": 17, "the rest": 8}, "states_at_the_fermi_level_per_eV_per_atom_of_its_element": {"Nb 4d": 0.16, "Ni 3d": 0.18, "Rh 4d": 0.14, "Ga 4s": 0.002, "Ga 4p": 0.11}}, "structure": {"cell": {"a": 3.984, "c": 7.081}, "sites": [["Nb", "2a", 0, 0, 0], ["Ni", "2c", 0, 0.5, 0.25], ["Rh", "2d", 0, 0.5, 0.75], ["Ga", "2b", 0, 0, 0.5]], "relaxed_in": "r²SCAN", "starting_structure": "a calculated one from the Alexandria database"}, "ground_state": {"method": "r²SCAN", "program": "our DFT code", "energy_above_hull_meV_per_atom": 56, "magnetic_order": "ferromagnetic"}, "notes_on_the_results": {"notes": ["Within 1.5 eV of the Fermi level the density of states, per eV and atom and averaged over about 0.1 eV, is highest (1.17) at +1.10 eV. Within 1.5 eV of the Fermi level it is lowest (0.10) at +0.10 eV."]}, "run_times": {"this_property": ["Our DFT code, r²SCAN single point with density of states (4 atoms, 10×10×10 k-mesh, 19×19×19 k-mesh for the density of states, spin-polarised): 30 s on 16 vCPUs (AMD EPYC)."]}}